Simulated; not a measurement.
{"material": "amorphous Sr₀.₈Zr₀.₂O₀.₈₇N₀.₂₂ on Si₃Ge", "family": "amorphous insulators on silicon, germanium and other cubic channels", "design": {"channel": "Si3Ge", "host": "Sr", "guest": "Zr", "share": 0.2, "nitrogen": 0.2}, "what": "one periodic stack of amorphous Sr₀.₈Zr₀.₂O₀.₈₇N₀.₂₂ and Si₃Ge(001), with two interfaces", "formula": "Sr44Zr11Ge24N14O61Si64", "method": "A stack is periodic, with two abrupt interfaces on Si₃Ge(001), and has no native oxide, interlayer, hydrogen or fixed charge. The insulator has just enough extra anions to take the electrons of the faces' cut bonds. The channel is an unstrained, ordered cell of eight atoms, and not a random alloy. The insulator was melted and quenched between the faces by the learned potential PET-MAD, with every mass set to 25 u, under restraints that keep the channel whole, its back bonds free of anions, the anions apart and the film unpolarised. Then r²SCAN relaxed it for up to about eight steps at one k-point, with the channel's inner planes held, and lined up the two sides by the potentials at their atoms. The insulator's edges are medians over 5 cells of the glass alone, which PET-MAD quenched and r²SCAN relaxed. They are from PBE0 with 1/ε∞ of exact exchange, in one snapshot of PET-MAD's zero-point and 300 K vibrations. The channel's edges are HSE06's at r²SCAN's lattice, with the valence edge raised as spin–orbit coupling raises r²SCAN's. The code is our DFT code, but for the channel's lattice and spin–orbit shift and the glass's ε∞, which are VASP's.", "check_against_measurements": {"summary": "This method failed its check, against internal photoemission from one group on 12 channels and photoemission from seven groups on silicon. Between channels, a change in the insulator's conduction edge over the channel's valence edge was 0.68 eV off (root mean square), where 0.5 was allowed and predicting no change gives 0.70. A change of insulator was 0.69 eV off for electrons, against 0.64, and 0.87 for holes, against 0.92. Without silica, both were about twice as far off as predicting no change. Against internal photoemission, the conduction edges of insulators other than silica lay 0.5 eV too low on silicon, on average, and 0.5 eV too high on germanium. Barriers for holes were 0.7 eV too high on average, and Al₂O₃'s and HfO₂'s on silicon 0.9 to 2.3 eV too high. Nine of the alloy channels weren't compared, SiGe among them. The channel's gap, which the barrier for electrons subtracts, is unchecked, as are the density, the permittivity and the bonds.", "properties": {}}, "caveats": ["The potential feels no long-range field, and it sets where the ions near the interface end up, and so the interface's dipole. Melting eight pairs again in r²SCAN moved their mean barriers by up to 0.7 eV, and the standard errors leave that out.", "A stack has a gap if r²SCAN gives it over 0.3 eV at its one k-point. The others are averaged in, and the mean is unsound if they are the majority.", "By our own rule, a cell is partly crystallised if its cations' strongest Bragg peak is over half a perfect crystal's. Glassy ones have 0.15 to 0.4 of it, and some lie between.", "The hybrid's gaps of these glasses can miss those of real films by about 2 eV either way. Silica's is 9.9 eV against a measured 8.9 (Afanas'ev and Stesmans, 2000)."], "this_stack": {"electron_barrier_ev": null, "hole_barrier_ev": null, "r2scan_gap_at_one_k_point_ev": 0.136}, "mean_of_all_stacks": {"electron_barrier_ev": null, "hole_barrier_ev": null, "percent_with_a_gap": 40.0}, "partly_crystallised": false, "strongest_bragg_peak_of_the_cations": 0.454, "mean_atom_of_the_channel_faces": {"bonds_to_insulator_anions": 1.875, "bonds_to_insulator_cations": 0.0, "bonds_along_the_face": 0.0, "share_with_under_four_bonds": 0.125}, "largest_force_left_ev_angstrom": 0.129, "quench_ps": 13.8, "structure_from_learned_potential": {"lattice_angstrom": [[10.99, 0.0, 0.0], [0.0, 10.99, 0.0], [0.0, 0.0, 35.391]], "sites_fractional": [["Si", 0.9879, 0.9831, 0.3887], ["Si", 0.274, 0.2588, 0.3958], ["Si", 0.0209, 0.5195, 0.3909], ["Si", 0.2336, 0.7168, 0.3895], ["Si", 0.522, 0.0229, 0.3892], ["Si", 0.7399, 0.2225, 0.3895], ["Si", 0.4736, 0.4687, 0.3958], ["Si", 0.7795, 0.7699, 0.3908], ["Ge", 0.1283, 0.368, 0.3535], ["Si", 0.3796, 0.1321, 0.351], ["Ge", 0.131, 0.8687, 0.3514], ["Si", 0.377, 0.6125, 0.3515], ["Ge", 0.6231, 0.3716, 0.3541], ["Si", 0.8803, 0.1225, 0.3494], ["Ge", 0.624, 0.8682, 0.3522], ["Si", 0.8809, 0.6259, 0.3513], ["Si", 0.0021, 0.2506, 0.3116], ["Ge", 0.2534, 0.0028, 0.312], ["Si", 0.0004, 0.7501, 0.3109], ["Ge", 0.2484, 0.4966, 0.311], ["Si", 0.5024, 0.2518, 0.311], ["Ge", 0.7494, 0.9983, 0.3108], ["Si", 0.4969, 0.744, 0.3124], ["Ge", 0.7495, 0.5006, 0.3129], ["Si", 0.1236, 0.1264, 0.2717], ["Si", 0.3764, 0.3736, 0.2717], ["Si", 0.1236, 0.6264, 0.2717], ["Si", 0.3764, 0.8736, 0.2717], ["Si", 0.6236, 0.1264, 0.2717], ["Si", 0.8764, 0.3736, 0.2717], ["Si", 0.6236, 0.6264, 0.2717], ["Si", 0.8764, 0.8736, 0.2717], ["Si", 0.9986, 0.0014, 0.2338], ["Si", 0.2514, 0.2486, 0.2338], ["Si", 0.9986, 0.5014, 0.2338], ["Si", 0.2514, 0.7486, 0.2338], ["Si", 0.4986, 0.0014, 0.2338], ["Si", 0.7514, 0.2486, 0.2338], ["Si", 0.4986, 0.5014, 0.2338], ["Si", 0.7514, 0.7486, 0.2338], ["Ge", 0.1236, 0.3736, 0.1949], ["Si", 0.3764, 0.1264, 0.1949], ["Ge", 0.1236, 0.8736, 0.1949], ["Si", 0.3764, 0.6264, 0.1949], ["Ge", 0.6236, 0.3736, 0.1949], ["Si", 0.8764, 0.1264, 0.1949], ["Ge", 0.6236, 0.8736, 0.1949], ["Si", 0.8764, 0.6264, 0.1949], ["Si", 0.9986, 0.2486, 0.1553], ["Ge", 0.2514, 0.0014, 0.1553], ["Si", 0.9986, 0.7486, 0.1553], ["Ge", 0.2514, 0.5014, 0.1553], ["Si", 0.4986, 0.2486, 0.1553], ["Ge", 0.7514, 0.0014, 0.1553], ["Si", 0.4986, 0.7486, 0.1553], ["Ge", 0.7514, 0.5014, 0.1553], ["Si", 0.1236, 0.1264, 0.1165], ["Si", 0.3764, 0.3736, 0.1165], ["Si", 0.1236, 0.6264, 0.1165], ["Si", 0.3764, 0.8736, 0.1165], ["Si", 0.6236, 0.1264, 0.1165], ["Si", 0.8764, 0.3736, 0.1165], ["Si", 0.6236, 0.6264, 0.1165], ["Si", 0.8764, 0.8736, 0.1165], ["Si", 0.9957, 0.0019, 0.0756], ["Si", 0.2504, 0.2485, 0.0772], ["Si", 0.0045, 0.4971, 0.0787], ["Si", 0.2481, 0.7511, 0.0782], ["Si", 0.4957, 0.0045, 0.0801], ["Si", 0.7495, 0.2494, 0.0776], ["Si", 0.4996, 0.5022, 0.0775], ["Si", 0.7493, 0.7531, 0.0782], ["Ge", 0.1255, 0.3708, 0.0365], ["Si", 0.3711, 0.1185, 0.0396], ["Ge", 0.1225, 0.8708, 0.0367], ["Si", 0.3814, 0.6365, 0.04], ["Ge", 0.6173, 0.3689, 0.0383], ["Si", 0.8684, 0.1294, 0.0358], ["Ge", 0.6238, 0.8886, 0.0414], ["Si", 0.8833, 0.6287, 0.043], ["Si", 0.9769, 0.2714, 0.9966], ["Ge", 0.2582, 0.9914, 0.9947], ["Si", 0.0111, 0.7185, 0.9976], ["Ge", 0.2495, 0.5213, 0.9991], ["Si", 0.5026, 0.2281, 0.9987], ["Ge", 0.7065, 0.0294, 0.9926], ["Si", 0.4859, 0.783, 0.0031], ["Ge", 0.7724, 0.4908, 0.0046], ["N", 0.1238, 0.624, 0.4054], ["Zr", 0.3383, 0.3485, 0.9187], ["N", 0.3793, 0.3598, 0.4139], ["Sr", 0.8228, 0.8247, 0.7118], ["O", 0.1918, 0.6059, 0.6666], ["O", 0.151, 0.8531, 0.5854], ["O", 0.6525, 0.9781, 0.6545], ["O", 0.1756, 0.1177, 0.5845], ["Sr", 0.3693, 0.1395, 0.8347], ["O", 0.6057, 0.7352, 0.6988], ["O", 0.3128, 0.3372, 0.8037], ["O", 0.5268, 0.2091, 0.6875], ["Sr", 0.5701, 0.434, 0.6762], ["O", 0.7784, 0.9819, 0.8228], ["Sr", 0.2506, 0.9553, 0.7588], ["Sr", 0.0657, 0.9918, 0.5308], ["O", 0.615, 0.5621, 0.6227], ["Zr", 0.1445, 0.3119, 0.7766], ["N", 0.4259, 0.7876, 0.7662], ["O", 0.8238, 0.2751, 0.8858], ["O", 0.5279, 0.978, 0.8493], ["N", 0.0261, 0.8789, 0.7462], ["O", 0.3025, 0.7778, 0.4253], ["O", 0.4305, 0.6423, 0.8407], ["Zr", 0.4131, 0.8319, 0.8326], ["Sr", 0.5676, 0.7879, 0.6282], ["O", 0.1867, 0.4085, 0.8898], ["Sr", 0.0221, 0.5008, 0.5354], ["O", 0.8759, 0.3754, 0.9833], ["Zr", 0.6229, 0.0526, 0.795], ["O", 0.6407, 0.0394, 0.5098], ["Sr", 0.0505, 0.2233, 0.8886], ["O", 0.7352, 0.5517, 0.9593], ["O", 0.9914, 0.0158, 0.8927], ["O", 0.9073, 0.1481, 0.5091], ["O", 0.2622, 0.9383, 0.8243], ["N", 0.5434, 0.823, 0.785], ["Sr", 0.5871, 0.4117, 0.5718], ["Sr", 0.2263, 0.4936, 0.4577], ["N", 0.6028, 0.1453, 0.9724], ["Sr", 0.0674, 0.6893, 0.6186], ["Zr", 0.799, 0.585, 0.6323], ["O", 0.8476, 0.59, 0.5052], ["Sr", 0.2882, 0.7272, 0.5386], ["Zr", 0.5888, 0.6735, 0.7512], ["Sr", 0.7448, 0.476, 0.4586], ["O", 0.0329, 0.2106, 0.9594], ["Sr", 0.4639, 0.6444, 0.9115], ["O", 0.3233, 0.1774, 0.9002], ["Sr", 0.9824, 0.9863, 0.9586], ["Zr", 0.7387, 0.1873, 0.5311], ["O", 0.0657, 0.6675, 0.854], ["Sr", 0.9946, 0.6848, 0.784], ["O", 0.2865, 0.0009, 0.6618], ["Sr", 0.6821, 0.3471, 0.9313], ["O", 0.279, 0.9324, 0.509], ["O", 0.4226, 0.3091, 0.9696], ["Sr", 0.8185, 0.3302, 0.8233], ["Sr", 0.522, 0.9615, 0.7107], ["O", 0.3868, 0.8775, 0.9846], ["O", 0.5361, 0.5389, 0.4313], ["Sr", 0.8079, 0.9974, 0.4629], ["O", 0.1467, 0.6371, 0.5005], ["Sr", 0.006, 0.2552, 0.4553], ["Sr", 0.0148, 0.4815, 0.6942], ["Sr", 0.8126, 0.9848, 0.6099], ["O", 0.766, 0.6745, 0.7719], ["Sr", 0.5239, 0.2251, 0.463], ["O", 0.2216, 0.5586, 0.5854], ["O", 0.1324, 0.3578, 0.6445], ["Sr", 0.2737, 0.2731, 0.5488], ["Sr", 0.7465, 0.1663, 0.6899], ["O", 0.7227, 0.0332, 0.7444], ["Sr", 0.7765, 0.0537, 0.8862], ["O", 0.2942, 0.5153, 0.9505], ["O", 0.0296, 0.0338, 0.43], ["O", 0.9642, 0.4666, 0.4303], ["O", 0.1403, 0.3483, 0.5011], ["Zr", 0.7494, 0.7506, 0.9464], ["Sr", 0.2235, 0.5359, 0.8344], ["N", 0.9441, 0.7501, 0.956], ["O", 0.9057, 0.6662, 0.671], ["Sr", 0.7153, 0.78, 0.8315], ["Zr", 0.4572, 0.9761, 0.5258], ["O", 0.636, 0.1162, 0.4009], ["Sr", 0.4458, 0.9969, 0.9239], ["O", 0.7739, 0.7575, 0.6037], ["O", 0.88, 0.8813, 0.401], ["N", 0.7507, 0.9411, 0.9514], ["O", 0.3573, 0.826, 0.8894], ["O", 0.4001, 0.3453, 0.6085], ["Sr", 0.2884, 0.2249, 0.6758], ["Sr", 0.0558, 0.5672, 0.9199], ["Sr", 0.506, 0.4398, 0.8242], ["O", 0.4513, 0.0673, 0.7687], ["O", 0.9223, 0.5155, 0.5989], ["N", 0.1099, 0.4917, 0.7623], ["O", 0.5213, 0.503, 0.7533], ["Sr", 0.9387, 0.0466, 0.7823], ["O", 0.9189, 0.0959, 0.6558], ["Sr", 0.4624, 0.277, 0.75], ["O", 0.7386, 0.732, 0.4331], ["Sr", 0.5145, 0.7574, 0.445], ["Zr", 0.264, 0.9779, 0.6049], ["N", 0.7252, 0.2052, 0.5889], ["Sr", 0.5326, 0.1366, 0.6196], ["Sr", 0.2969, 0.5917, 0.7267], ["O", 0.788, 0.2576, 0.431], ["O", 0.485, 0.415, 0.8936], ["O", 0.1175, 0.6172, 0.9876], ["O", 0.0158, 0.2436, 0.8132], ["Sr", 0.7437, 0.7533, 0.5318], ["O", 0.5651, 0.7324, 0.9679], ["N", 0.657, 0.3331, 0.5102], ["Sr", 0.0782, 0.02, 0.6907], ["O", 0.9051, 0.8705, 0.5065], ["O", 0.4084, 0.1511, 0.5138], ["Sr", 0.2558, 0.9844, 0.4432], ["O", 0.4741, 0.9861, 0.4311], ["Sr", 0.9294, 0.29, 0.618], ["Sr", 0.1352, 0.8654, 0.8752], ["Zr", 0.2674, 0.4699, 0.6333], ["N", 0.1641, 0.1847, 0.7362], ["O", 0.6944, 0.7235, 0.8955], ["N", 0.6201, 0.2338, 0.8071], ["O", 0.5128, 0.7963, 0.5125], ["O", 0.8035, 0.4161, 0.6659], ["N", 0.4358, 0.9533, 0.5837], ["Sr", 0.978, 0.709, 0.4643], ["O", 0.3587, 0.4335, 0.6857]]}, "structure_after_r2scan": {"lattice_angstrom": [[10.99, 0.0, 0.0], [0.0, 10.99, 0.0], [0.0, 0.0, 35.391]], "sites_fractional": [["Si", 0.9849, 0.9832, 0.3898], ["Si", 0.2678, 0.2581, 0.3974], ["Si", 0.0181, 0.5193, 0.3909], ["Si", 0.2296, 0.722, 0.3906], ["Si", 0.518, 0.0228, 0.3873], ["Si", 0.7347, 0.2249, 0.3888], ["Si", 0.4707, 0.4723, 0.3952], ["Si", 0.7753, 0.7715, 0.3905], ["Ge", 0.129, 0.366, 0.3525], ["Si", 0.3731, 0.1338, 0.3503], ["Ge", 0.1277, 0.8725, 0.3509], ["Si", 0.3754, 0.6174, 0.3512], ["Ge", 0.621, 0.3748, 0.3528], ["Si", 0.8799, 0.1247, 0.3496], ["Ge", 0.6225, 0.869, 0.3509], ["Si", 0.8778, 0.6264, 0.3509], ["Si", 0.0012, 0.2505, 0.3112], ["Ge", 0.2528, 0.0026, 0.3113], ["Si", 0.9996, 0.7498, 0.3114], ["Ge", 0.2483, 0.4977, 0.3115], ["Si", 0.4998, 0.2508, 0.3113], ["Ge", 0.7505, 0.9993, 0.3111], ["Si", 0.4963, 0.7443, 0.3117], ["Ge", 0.7494, 0.5012, 0.3121], ["Si", 0.1236, 0.1264, 0.2717], ["Si", 0.3764, 0.3736, 0.2717], ["Si", 0.1236, 0.6264, 0.2717], ["Si", 0.3764, 0.8736, 0.2717], ["Si", 0.6236, 0.1264, 0.2717], ["Si", 0.8764, 0.3736, 0.2717], ["Si", 0.6236, 0.6264, 0.2717], ["Si", 0.8764, 0.8736, 0.2717], ["Si", 0.9986, 0.0014, 0.2338], ["Si", 0.2514, 0.2486, 0.2338], ["Si", 0.9986, 0.5014, 0.2338], ["Si", 0.2514, 0.7486, 0.2338], ["Si", 0.4986, 0.0014, 0.2338], ["Si", 0.7514, 0.2486, 0.2338], ["Si", 0.4986, 0.5014, 0.2338], ["Si", 0.7514, 0.7486, 0.2338], ["Ge", 0.1236, 0.3736, 0.1949], ["Si", 0.3764, 0.1264, 0.1949], ["Ge", 0.1236, 0.8736, 0.1949], ["Si", 0.3764, 0.6264, 0.1949], ["Ge", 0.6236, 0.3736, 0.1949], ["Si", 0.8764, 0.1264, 0.1949], ["Ge", 0.6236, 0.8736, 0.1949], ["Si", 0.8764, 0.6264, 0.1949], ["Si", 0.9986, 0.2486, 0.1553], ["Ge", 0.2514, 0.0014, 0.1553], ["Si", 0.9986, 0.7486, 0.1553], ["Ge", 0.2514, 0.5014, 0.1553], ["Si", 0.4986, 0.2486, 0.1553], ["Ge", 0.7514, 0.0014, 0.1553], ["Si", 0.4986, 0.7486, 0.1553], ["Ge", 0.7514, 0.5014, 0.1553], ["Si", 0.1236, 0.1264, 0.1165], ["Si", 0.3764, 0.3736, 0.1165], ["Si", 0.1236, 0.6264, 0.1165], ["Si", 0.3764, 0.8736, 0.1165], ["Si", 0.6236, 0.1264, 0.1165], ["Si", 0.8764, 0.3736, 0.1165], ["Si", 0.6236, 0.6264, 0.1165], ["Si", 0.8764, 0.8736, 0.1165], ["Si", 0.9961, 0.0004, 0.0756], ["Si", 0.2522, 0.2469, 0.0774], ["Si", 0.0055, 0.4964, 0.0786], ["Si", 0.2469, 0.7519, 0.0788], ["Si", 0.497, 0.0029, 0.0807], ["Si", 0.7484, 0.2506, 0.0774], ["Si", 0.5002, 0.5014, 0.0774], ["Si", 0.7504, 0.7521, 0.0783], ["Ge", 0.1288, 0.3702, 0.0364], ["Si", 0.3722, 0.115, 0.0404], ["Ge", 0.1221, 0.8678, 0.0363], ["Si", 0.3794, 0.6367, 0.0411], ["Ge", 0.6167, 0.3692, 0.0365], ["Si", 0.8674, 0.1279, 0.0364], ["Ge", 0.625, 0.8866, 0.0418], ["Si", 0.8846, 0.6293, 0.0426], ["Si", 0.9798, 0.2677, 0.9981], ["Ge", 0.262, 0.9883, 0.9952], ["Si", 0.0114, 0.7148, 0.996], ["Ge", 0.2459, 0.526, 0.0004], ["Si", 0.5026, 0.2211, 0.9992], ["Ge", 0.7073, 0.0269, 0.9934], ["Si", 0.487, 0.7795, 0.0042], ["Ge", 0.7785, 0.4887, 0.0037], ["N", 0.1222, 0.6232, 0.4034], ["Zr", 0.327, 0.3497, 0.9218], ["N", 0.3749, 0.3641, 0.4113], ["Sr", 0.8158, 0.8198, 0.7151], ["O", 0.1828, 0.6007, 0.6669], ["O", 0.1396, 0.8522, 0.5856], ["O", 0.6419, 0.9754, 0.6581], ["O", 0.1561, 0.1183, 0.5796], ["Sr", 0.3451, 0.1331, 0.8363], ["O", 0.5986, 0.7293, 0.7022], ["O", 0.2994, 0.3362, 0.8071], ["O", 0.5202, 0.2136, 0.6907], ["Sr", 0.5667, 0.4416, 0.6826], ["O", 0.7689, 0.9939, 0.8278], ["Sr", 0.2402, 0.948, 0.7614], ["Sr", 0.0524, 0.9866, 0.53], ["O", 0.6046, 0.5614, 0.6258], ["Zr", 0.1366, 0.311, 0.7784], ["N", 0.4205, 0.7885, 0.7685], ["O", 0.8233, 0.2884, 0.8899], ["O", 0.5121, 0.9847, 0.851], ["N", 0.0154, 0.8767, 0.7483], ["O", 0.2959, 0.7843, 0.426], ["O", 0.4049, 0.6411, 0.8428], ["Zr", 0.4022, 0.8284, 0.8351], ["Sr", 0.5585, 0.7849, 0.6324], ["O", 0.1681, 0.413, 0.8971], ["Sr", 0.019, 0.4966, 0.5374], ["O", 0.8856, 0.376, 0.9835], ["Zr", 0.6129, 0.0606, 0.8005], ["O", 0.6216, 0.0455, 0.5082], ["Sr", 0.0542, 0.2174, 0.8916], ["O", 0.7495, 0.5469, 0.957], ["O", 0.9871, 0.0107, 0.8944], ["O", 0.8889, 0.1452, 0.5078], ["O", 0.247, 0.9257, 0.8265], ["N", 0.5374, 0.8254, 0.7881], ["Sr", 0.5789, 0.4057, 0.5766], ["Sr", 0.2192, 0.4887, 0.4578], ["N", 0.6041, 0.1412, 0.9724], ["Sr", 0.0595, 0.6887, 0.6205], ["Zr", 0.7897, 0.5832, 0.634], ["O", 0.8437, 0.5834, 0.5056], ["Sr", 0.2765, 0.7217, 0.5401], ["Zr", 0.5782, 0.6721, 0.755], ["Sr", 0.7341, 0.4712, 0.4607], ["O", 0.0336, 0.2027, 0.9612], ["Sr", 0.4507, 0.6456, 0.9146], ["O", 0.3039, 0.1809, 0.9004], ["Sr", 0.9809, 0.9814, 0.9609], ["Zr", 0.723, 0.1853, 0.5317], ["O", 0.0349, 0.6554, 0.8553], ["Sr", 0.9852, 0.6762, 0.7854], ["O", 0.2672, 0.0092, 0.6591], ["Sr", 0.6655, 0.3502, 0.9331], ["O", 0.2648, 0.9186, 0.5106], ["O", 0.42, 0.2937, 0.9688], ["Sr", 0.8147, 0.3335, 0.8264], ["Sr", 0.5219, 0.9561, 0.7182], ["O", 0.3903, 0.8732, 0.9841], ["O", 0.5326, 0.5409, 0.4307], ["Sr", 0.7939, 0.9908, 0.4637], ["O", 0.1392, 0.6305, 0.5002], ["Sr", 0.9956, 0.2529, 0.4559], ["Sr", 0.0075, 0.48, 0.6948], ["Sr", 0.8008, 0.9825, 0.6127], ["O", 0.7575, 0.6738, 0.7744], ["Sr", 0.5186, 0.2187, 0.4616], ["O", 0.2088, 0.5563, 0.5861], ["O", 0.1235, 0.3522, 0.6462], ["Sr", 0.2727, 0.263, 0.5451], ["Sr", 0.7361, 0.1623, 0.6938], ["O", 0.7139, 0.0333, 0.749], ["Sr", 0.7749, 0.0635, 0.8914], ["O", 0.312, 0.5128, 0.9551], ["O", 0.0262, 0.0317, 0.4312], ["O", 0.9612, 0.4654, 0.4298], ["O", 0.1321, 0.3458, 0.5009], ["Zr", 0.7447, 0.7498, 0.9463], ["Sr", 0.2044, 0.5292, 0.8407], ["N", 0.941, 0.7477, 0.955], ["O", 0.8963, 0.6658, 0.672], ["Sr", 0.7168, 0.7875, 0.8333], ["Zr", 0.4435, 0.971, 0.5248], ["O", 0.6299, 0.1192, 0.3975], ["Sr", 0.4367, 0.0033, 0.9245], ["O", 0.7607, 0.7564, 0.6052], ["O", 0.8771, 0.881, 0.3998], ["N", 0.7504, 0.9372, 0.9522], ["O", 0.3497, 0.8286, 0.8922], ["O", 0.3859, 0.3369, 0.6069], ["Sr", 0.2845, 0.2252, 0.6792], ["Sr", 0.9921, 0.542, 0.9221], ["Sr", 0.493, 0.4405, 0.8271], ["O", 0.4423, 0.0679, 0.7725], ["O", 0.9097, 0.5147, 0.5994], ["N", 0.1011, 0.4878, 0.7619], ["O", 0.5082, 0.5025, 0.7552], ["Sr", 0.9314, 0.0433, 0.7866], ["O", 0.9079, 0.0946, 0.6582], ["Sr", 0.4523, 0.2754, 0.7539], ["O", 0.7327, 0.7354, 0.4326], ["Sr", 0.5073, 0.7583, 0.445], ["Zr", 0.2474, 0.9851, 0.603], ["N", 0.7141, 0.1974, 0.5895], ["Sr", 0.522, 0.1333, 0.6235], ["Sr", 0.2876, 0.5876, 0.7278], ["O", 0.7775, 0.2601, 0.4307], ["O", 0.4707, 0.4162, 0.895], ["O", 0.113, 0.6112, 0.9837], ["O", 0.01, 0.2429, 0.8151], ["Sr", 0.7363, 0.7421, 0.5343], ["O", 0.5675, 0.7217, 0.9701], ["N", 0.6348, 0.3315, 0.5121], ["Sr", 0.069, 0.0221, 0.6934], ["O", 0.8901, 0.8637, 0.5068], ["O", 0.3756, 0.1305, 0.5013], ["Sr", 0.2573, 0.9969, 0.4473], ["O", 0.4739, 0.9832, 0.429], ["Sr", 0.9191, 0.2866, 0.6197], ["Sr", 0.1217, 0.8475, 0.88], ["Zr", 0.258, 0.4632, 0.6333], ["N", 0.1644, 0.1805, 0.739], ["O", 0.6874, 0.7196, 0.8956], ["N", 0.6126, 0.2426, 0.8088], ["O", 0.504, 0.7953, 0.5131], ["O", 0.7954, 0.4153, 0.6668], ["N", 0.4221, 0.9675, 0.5827], ["Sr", 0.9703, 0.7042, 0.4651], ["O", 0.3539, 0.4354, 0.6845]]}, "definitions": "The barrier for holes is the channel's valence edge less the insulator's, and that for electrons is the insulator's conduction edge less the channel's. By our own rule, the glass's valence edge passes over one filled level for every 20 anions, which in oxides usually puts it 0.2 to 0.7 eV under the highest, and with nitrogen can put it further. Its conduction edge passes over up to as many empty levels that are spread over fewer than ten atoms.", "notes_on_the_results": {"why_null": "Most of this design's stacks have no gap, so charge can cross their interfaces and pin the line-up. The mean barriers are left null, as are those of each stack with no gap."}, "run_times": ["r²SCAN and HSE06 on the channel's crystal in our DFT code (8 atoms): 120 s on 16 vCPUs (Intel Xeon).", "melt, quench and vibrations of the glass with PET-MAD, 6 runs (96 atoms): 698 to 1,568 s each on 4 vCPUs (AMD EPYC, Intel Xeon).", "r²SCAN relaxation of the glass in our DFT code, with no result: 223 s on 16 vCPUs (AMD EPYC).", "r²SCAN relaxation of the glass in our DFT code, 5 runs (96 atoms): 232 to 1,030 s each on 16 vCPUs (AMD EPYC, Intel Xeon).", "levels of the glass in our DFT code, once with HSE06 and twice with dielectric-dependent PBE0, 5 runs (96 atoms): 337 to 606 s each on 16 vCPUs (AMD EPYC, Intel Xeon).", "melt and quench of the insulator on the channel with PET-MAD, 10 runs (218 atoms): 404 to 1,554 s each on 16 vCPUs (AMD EPYC, Intel Xeon).", "r²SCAN relaxation of the stack in our DFT code, 10 runs (218 atoms): 232 to 1,118 s each on 16 vCPUs (AMD EPYC, Intel Xeon)."]}